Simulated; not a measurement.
{"series": "Co(acac)3* → Co(acac)2* + acac* (acac is acetylacetonate, C5H7O2) on CoSi(100)", "what_changes": "the layer that covers the face", "about": "These values are gathered from the members' own records, and the series may have further members that aren't given here. A pair of members is compared in the methods that have both. The methods disagree on it if two put it in opposite orders, each by more than any stated margin, and it's otherwise too close to tell if one is within that margin. Signs are counted likewise. A percentage is null where the mean size is within the margin. Agreement between methods doesn't show that they're right.", "quantities": [{"quantity": "the top above the free molecule, in eV", "methods_and_checks": ["Plane-wave PAW DFT. rev-vdW-DF2 made the structures and vibrations, from starts that learned potentials proposed, and r²SCAN+rVV10, optB88-vdW and RPBE are single points on those structures. optB88-vdW is close kin to rev-vdW-DF2, so their agreement shows little. RPBE has no dispersion, so it binds large fragments too weakly, to the slab and to each other. A star marks what is adsorbed. Energies are electronic, with no zero-point energy unless they say so. PET-MAD ran with D3 dispersion. A covered cell keeps its whole layer, and no barrier to getting through that is counted. Against 15 barriers of small molecules on Ru, Rh, Ir and NiAl, derived from measurements (three are those of functionals that match molecular beams, one of them RPBE), the mean absolute error was 0.41 eV (46% of the mean size) in rev-vdW-DF2, 0.50 (55%) in r²SCAN+rVV10, 0.35 (39%) in optB88-vdW and 0.16 (18%) in RPBE. On average rev-vdW-DF2 put the 7 from the gas 0.56 eV (77%) too low, the 5 splittings on the surface 0.29 eV (31%) too low and the 3 recombinations 0.28 eV (22%) too high. In rev-vdW-DF2, 29 differences between them of over 0.2 eV (0.87 on average) were 58% off, and 86% had the right sign. So rev-vdW-DF2 missed our pass mark (0.2 eV and 25%, with differences under 50% off and 85% right in sign). RPBE met it. Trends between faces are barely tested. No measured case had a halogen, a precursor or a large ligand, or was on Mo or a silicide. That check is of clean faces. Among spectators only two values were checked, water's binding among O on Ru and CO's barrier to burning among O on Rh (with 0.44 of a layer, against the measured 0.5), and the mean absolute error was 0.18 eV (20% of the mean size) in rev-vdW-DF2, 0.33 (37%) in r²SCAN+rVV10, 0.18 (21%) in optB88-vdW and 0.27 (30%) in RPBE. These are too few for a pass."], "members": [{"member": "N(CH3)2*, 3 in the cell, or 1.9 a nm²", "note": "The reactants are still whole on both sides of this saddle, so it only changes how they're bound. Its own record lists doubts.", "rev-vdW-DF2": -0.51, "optB88-vdW": -0.83, "RPBE": 3.12}, {"member": "CH3*, 4 in the cell, or 2.6 a nm²", "note": "The Co–O distance is already 2.31 Å in the minimum before this saddle, which is past what counts as a bond. Its own record lists doubts.", "r²SCAN+rVV10": -0.64, "optB88-vdW": -0.93, "RPBE": 2.72}, {"member": "I*, 6 in the cell, or 3.8 a nm²", "note": "On the lowest proposed path DFT couldn't converge this step's saddle, so the barrier is only an estimate, which may be too high or too low. Its own record lists doubts.", "rev-vdW-DF2": 0.12, "optB88-vdW": -0.23, "RPBE": 3.6}, {"member": "Cl*, 8 in the cell, or 5.1 a nm²", "note": "On the lowest proposed path DFT couldn't converge this step's saddle, so the barrier is only an estimate, which may be too high or too low. Its own record lists doubts.", "rev-vdW-DF2": 0.69, "optB88-vdW": 0.27, "RPBE": 4.56}, {"member": "H*, 16 in the cell, or 10.2 a nm²", "note": "On the lowest proposed path DFT couldn't converge this step's saddle, so the barrier is only an estimate, which may be too high or too low. Its own record lists doubts.", "rev-vdW-DF2": 0.32, "optB88-vdW": 0.21, "RPBE": 3.39}, {"member": "Si*, 22 in the cell, or 14.1 a nm²", "note": "Its own record lists doubts.", "rev-vdW-DF2": -0.65, "r²SCAN+rVV10": -0.35, "optB88-vdW": -1.02, "RPBE": 1.4}, {"member": "Si*, 24 in the cell, or 15.4 a nm²", "note": "The reactants are still whole on both sides of this saddle, so it only changes how they're bound. Its own record lists doubts.", "rev-vdW-DF2": -0.7, "optB88-vdW": -1.05, "RPBE": 2.39}, {"member": "Co*, 32 in the cell, or 20.5 a nm²", "note": "The reactants are still whole on both sides of this saddle, so it only changes how they're bound. Its own record lists doubts.", "rev-vdW-DF2": -2.04, "optB88-vdW": -2.09, "RPBE": 1.88}]}]}